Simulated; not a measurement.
{"formula": "Y3MgZn", "space_group": "Cmcm", "property": "magnetic ground state among collinear orders", "method": {"name": "r²SCAN", "program": "dft", "known_error": "On metals with no moment on V to Ni or in an f shell in our tests, it told rightly whether a magnet has a net moment or is an antiferromagnet in 4 of 7, gave moments to 7 of 18 that have no magnetic order, and made weak magnets' moments several times too large. Its competing phases and elements may have used any of our builds. Put on one zero, their energies agreed within 0.13 meV per atom in nine of ten, but about one magnetic run in fifty ended in another state."}, "notes": ["The moments are spins alone, and a site's is that within a sphere whose radius is about 0.4 of its atom's shortest bond.", "A label such as Y1 counts that element's sites, in the structure's order.", "r²SCAN can give a metal moments that are too large, or that the real one lacks, and can choose the wrong order."], "caution": "Some of these results are doubtful; see the notes after them.", "structure": {"cell": {"a": 5.164, "b": 20, "c": 5.186}, "sites": [["Y", "4c", 0, 0.0628, 0.25], ["Y", "4c", 0, 0.2493, 0.25], ["Y", "4c", 0, 0.4352, 0.25], ["Mg", "4c", 0, 0.8432, 0.25], ["Zn", "4c", 0, 0.6603, 0.25]], "relaxed_in": "r²SCAN", "starting_structure": "a calculated one from the Alexandria database"}, "values": {"magnetic_order": "antiferromagnetic", "kind_of_order_is_decided_in_this_method": true, "net_moment_μB_per_formula_unit": 0.0, "site_moments_μB": {"Y1": [0.28, -0.28]}, "list_of_orders": [{"order": "the ground state's order (spins opposed in none of the Y1–Y1 pairs at 3.58 Å and half at 5.19 Å)", "energy_meV_per_magnetic_atom": -7.1}, {"order": "parallel spins", "energy_meV_per_magnetic_atom": -3.7}, {"order": "spins opposed in half of the Y3–Y3 pairs at 5.19 Å", "energy_meV_per_magnetic_atom": -3.6}, {"order": "parallel spins (0.3 μB on Y)", "energy_meV_per_magnetic_atom": 0}]}, "ground_state": {"method": "r²SCAN", "program": "dft", "energy_above_hull_meV_per_atom": 54}, "notes_on_the_results": {"notes": ["By their coarse meshes of k-points, the list's energies can be several meV off.", "Spins are parallel out to 3.61 Å, and opposed in all of the Y1–Y1 pairs at 5.16 Å and in none at 5.19 Å.", "This is the lowest state found from 21 collinear starts. The list's distances and energies, per magnetic atom, are from rougher runs with fewer k-points, on the structure relaxed from parallel spins. With the two compared states relaxed and with the full k-points, this state lies 4.4 meV per magnetic atom below parallel spins. The list leaves out further states, from −1.2 up. The atoms that count as magnetic here are 1/3 of the Y."]}}